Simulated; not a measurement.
{"series": "Zn adatoms at a close-packed step of metals' bcc (110) faces", "what_changes": "the substrate's metal", "about": "These values are gathered from the members' own records, and the series may have further members that aren't given here. A pair of members is compared in the methods that have both. The methods disagree on it if two put it in opposite orders, each by more than any stated margin, and it's otherwise too close to tell if one is within that margin. Signs are counted likewise. A percentage is null where the mean size is within the margin. Agreement between methods doesn't show that they're right.", "quantities": [{"quantity": "barrier for hopping along the step's foot, in eV", "methods_and_checks": ["Plane-wave PAW in the DFT code. Sites and paths were searched on a learned potential that was corrected to each member's first method, and were converged in every semilocal one, while any hybrid's values are single points. The steps lie only four to six rows apart, and wider terraces weren't tried. That, the slab's thinness and its k-mesh can each move a small value by a large part of itself. A barrier for hopping is the highest saddle on the lowest route that was found from the adatom's lowest site to a copy of it, less that site's energy. Against 5 measured barriers along steps, r²SCAN+rVV10's median error is 35% (0.27 eV), and against 10 measured Ehrlich–Schwoebel barriers it is 0.15 eV (120% of their mean size), with 0.68 eV the worst. PBEsol's are 39% and 136%, and RPBE's 30% and 98%. Always guessing the median measured value would err by 18% and 0.05 eV (44%), so both miss our marks. It was noticed afterwards that one measured descent probably counts from a trap at the step's brink. Counted so, r²SCAN+rVV10's median error falls to 0.10 eV (85%), which still misses. Real steps have kinks, at which descent can be easier."], "members": [{"member": "V(110)", "note": "Its own record lists a doubt.", "PBEsol": 0.19, "RPBE": 0.147}, {"member": "Fe(110)", "RPBE": 0.172, "r²SCAN+rVV10": 0.22}, {"member": "Nb(110)", "note": "Its own record lists a doubt.", "PBEsol": 0.263, "r²SCAN+rVV10": 0.27, "RPBE": 0.206}, {"member": "Mo(110)", "note": "Its own record lists a doubt.", "r²SCAN+rVV10": 0.372, "PBEsol": 0.348, "RPBE": 0.283}, {"member": "Ta(110)", "note": "Its own record lists a doubt.", "PBEsol": 0.258, "r²SCAN+rVV10": 0.272, "RPBE": 0.198}, {"member": "W(110)", "note": "Its own record lists a doubt.", "r²SCAN+rVV10": 0.381, "PBEsol": 0.352, "RPBE": 0.283}]}, {"quantity": "Ehrlich–Schwoebel barrier, by a hop, in eV", "methods_and_checks": ["Plane-wave PAW in the DFT code. Sites and paths were searched on a learned potential that was corrected to each member's first method, and were converged in every semilocal one, while any hybrid's values are single points. The steps lie only four to six rows apart, and wider terraces weren't tried. That, the slab's thinness and its k-mesh can each move a small value by a large part of itself. An Ehrlich–Schwoebel barrier is the descent's saddle less that of the terrace's hop. Against 5 measured barriers along steps, r²SCAN+rVV10's median error is 35% (0.27 eV), and against 10 measured Ehrlich–Schwoebel barriers it is 0.15 eV (120% of their mean size), with 0.68 eV the worst. PBEsol's are 39% and 136%, and RPBE's 30% and 98%. Always guessing the median measured value would err by 18% and 0.05 eV (44%), so both miss our marks. It was noticed afterwards that one measured descent probably counts from a trap at the step's brink. Counted so, r²SCAN+rVV10's median error falls to 0.10 eV (85%), which still misses. Real steps have kinks, at which descent can be easier."], "members": [{"member": "V(110)", "note": "Its own record lists a doubt.", "PBEsol": 0.524, "r²SCAN+rVV10": 0.706, "RPBE": 0.433}, {"member": "Fe(110)", "RPBE": 0.417, "r²SCAN+rVV10": 0.649}, {"member": "Nb(110)", "note": "Its own record lists a doubt.", "PBEsol": 0.32, "r²SCAN+rVV10": 0.397, "RPBE": 0.216}, {"member": "Mo(110)", "note": "Its own record lists a doubt.", "r²SCAN+rVV10": 0.337, "PBEsol": 0.32, "RPBE": 0.207}, {"member": "Ta(110)", "note": "Its own record lists a doubt.", "PBEsol": 0.295, "r²SCAN+rVV10": 0.351, "RPBE": 0.196}, {"member": "W(110)", "note": "Its own record lists a doubt.", "r²SCAN+rVV10": 0.194, "PBEsol": 0.203, "RPBE": 0.094}], "agreement": {"margin": 0.02, "RPBE against r²SCAN+rVV10": {"on_each_member's_sign": {"agree": 6, "disagree": 0}, "on_each_pair's_order": {"agree": 11, "disagree": 0, "too_close_to_tell": 4}, "mean_difference": -0.178, "mean_absolute_difference_as_percent_of_the_mean_size": 40.7, "mean_absolute_difference_in_changes_between_members_as_percent_of_their_mean_size": 33.8}, "PBEsol against r²SCAN+rVV10": {"on_each_member's_sign": {"agree": 5, "disagree": 0}, "on_each_pair's_order": {"agree": 8, "disagree": 0, "too_close_to_tell": 2}, "mean_difference": -0.0646, "mean_absolute_difference_as_percent_of_the_mean_size": 17.2, "mean_absolute_difference_in_changes_between_members_as_percent_of_their_mean_size": 40.8}}}, {"quantity": "Ehrlich–Schwoebel barrier, by exchange, in eV", "methods_and_checks": ["Plane-wave PAW in the DFT code. Sites and paths were searched on a learned potential that was corrected to each member's first method, and were converged in every semilocal one, while any hybrid's values are single points. The steps lie only four to six rows apart, and wider terraces weren't tried. That, the slab's thinness and its k-mesh can each move a small value by a large part of itself. An Ehrlich–Schwoebel barrier is the descent's saddle less that of the terrace's hop. Against 5 measured barriers along steps, r²SCAN+rVV10's median error is 35% (0.27 eV), and against 10 measured Ehrlich–Schwoebel barriers it is 0.15 eV (120% of their mean size), with 0.68 eV the worst. PBEsol's are 39% and 136%, and RPBE's 30% and 98%. Always guessing the median measured value would err by 18% and 0.05 eV (44%), so both miss our marks. It was noticed afterwards that one measured descent probably counts from a trap at the step's brink. Counted so, r²SCAN+rVV10's median error falls to 0.10 eV (85%), which still misses. Real steps have kinks, at which descent can be easier."], "members": [{"member": "V(110)", "note": "Its own record lists a doubt.", "PBEsol": 0.484, "r²SCAN+rVV10": 0.418, "RPBE": 0.505}, {"member": "Fe(110)", "RPBE": 0.412, "r²SCAN+rVV10": 0.447}, {"member": "Nb(110)", "note": "Its own record lists a doubt.", "PBEsol": 0.652, "r²SCAN+rVV10": 0.593, "RPBE": 0.72}, {"member": "Ta(110)", "note": "Its own record lists a doubt.", "PBEsol": 0.787, "r²SCAN+rVV10": 0.718, "RPBE": 0.828}], "agreement": {"margin": 0.02, "RPBE against r²SCAN+rVV10": {"on_each_member's_sign": {"agree": 4, "disagree": 0}, "on_each_pair's_order": {"agree": 5, "disagree": 1}, "mean_difference": 0.0722, "mean_absolute_difference_as_percent_of_the_mean_size": 16.5, "mean_absolute_difference_in_changes_between_members_as_percent_of_their_mean_size": 48.7}, "PBEsol against r²SCAN+rVV10": {"on_each_member's_sign": {"agree": 3, "disagree": 0}, "on_each_pair's_order": {"agree": 3, "disagree": 0}, "mean_difference": 0.0647, "mean_absolute_difference_as_percent_of_the_mean_size": 11.2, "mean_absolute_difference_in_changes_between_members_as_percent_of_their_mean_size": 3.3}}}, {"quantity": "energy at the step's foot, from the terrace, in eV", "methods_and_checks": ["Plane-wave PAW in the DFT code. Sites and paths were searched on a learned potential that was corrected to each member's first method, and were converged in every semilocal one, while any hybrid's values are single points. The steps lie only four to six rows apart, and wider terraces weren't tried. That, the slab's thinness and its k-mesh can each move a small value by a large part of itself. It is negative where the step's foot binds the adatom more strongly than the terrace does. It wasn't checked against measurements."], "members": [{"member": "V(110)", "note": "Its own record lists a doubt.", "PBEsol": -0.492, "r²SCAN+rVV10": -0.146, "RPBE": -0.283}, {"member": "Fe(110)", "RPBE": -0.277, "r²SCAN+rVV10": -0.278}, {"member": "Nb(110)", "note": "Its own record lists a doubt.", "PBEsol": -0.634, "r²SCAN+rVV10": -0.634, "RPBE": -0.482}, {"member": "Mo(110)", "note": "Its own record lists a doubt.", "r²SCAN+rVV10": -0.676, "PBEsol": -0.656, "RPBE": -0.517}, {"member": "Ta(110)", "note": "Its own record lists a doubt.", "PBEsol": -0.482, "r²SCAN+rVV10": -0.5, "RPBE": -0.338}, {"member": "W(110)", "note": "Its own record lists a doubt.", "r²SCAN+rVV10": -0.589, "PBEsol": -0.575, "RPBE": -0.439}], "agreement": {"margin": 0.02, "RPBE against r²SCAN+rVV10": {"on_each_member's_sign": {"agree": 6, "disagree": 0}, "on_each_pair's_order": {"agree": 14, "disagree": 0, "too_close_to_tell": 1}, "mean_difference": 0.0812, "mean_absolute_difference_as_percent_of_the_mean_size": 27.0, "mean_absolute_difference_in_changes_between_members_as_percent_of_their_mean_size": 51.8}, "PBEsol against r²SCAN+rVV10": {"on_each_member's_sign": {"agree": 5, "disagree": 0}, "on_each_pair's_order": {"agree": 9, "disagree": 0, "too_close_to_tell": 1}, "mean_difference": -0.0588, "mean_absolute_difference_as_percent_of_the_mean_size": 15.6, "mean_absolute_difference_in_changes_between_members_as_percent_of_their_mean_size": 62.8}}}, {"quantity": "adsorption energy at the step's foot, in eV", "methods_and_checks": ["Plane-wave PAW in the DFT code. Sites and paths were searched on a learned potential that was corrected to each member's first method, and were converged in every semilocal one, while any hybrid's values are single points. The steps lie only four to six rows apart, and wider terraces weren't tried. That, the slab's thinness and its k-mesh can each move a small value by a large part of itself. An adsorption energy is from the clean slab and the free atom, and is negative where the atom binds. Against 26 measured adsorption energies of metal atoms, nearly all on metals, r²SCAN+rVV10's median error is 26% (0.53 eV; always guessing the measured median gives 15%), and it binds too strongly in 21. That misses our mark of 10%."], "members": [{"member": "V(110)", "note": "Its own record lists a doubt.", "PBEsol": -2.256, "r²SCAN+rVV10": -2.083, "RPBE": -1.438}, {"member": "Fe(110)", "RPBE": -1.437, "r²SCAN+rVV10": -2.247}, {"member": "Nb(110)", "note": "Its own record lists a doubt.", "PBEsol": -2.232, "r²SCAN+rVV10": -2.355, "RPBE": -1.461}, {"member": "Mo(110)", "note": "Its own record lists a doubt.", "r²SCAN+rVV10": -2.521, "PBEsol": -2.413, "RPBE": -1.581}, {"member": "Ta(110)", "note": "Its own record lists a doubt.", "PBEsol": -2.258, "r²SCAN+rVV10": -2.422, "RPBE": -1.477}, {"member": "W(110)", "note": "Its own record lists a doubt.", "r²SCAN+rVV10": -2.531, "PBEsol": -2.419, "RPBE": -1.567}], "agreement": {"margin": 0.02, "all methods": {"on_each_member's_sign": {"agree": 6, "disagree": 0}, "on_each_pair's_order": {"agree": 10, "disagree": 1, "too_close_to_tell": 4}}, "RPBE against r²SCAN+rVV10": {"on_each_member's_sign": {"agree": 6, "disagree": 0}, "on_each_pair's_order": {"agree": 12, "disagree": 0, "too_close_to_tell": 3}, "mean_difference": 0.866, "mean_absolute_difference_as_percent_of_the_mean_size": 36.7, "mean_absolute_difference_in_changes_between_members_as_percent_of_their_mean_size": 65.4}, "PBEsol against r²SCAN+rVV10": {"on_each_member's_sign": {"agree": 5, "disagree": 0}, "on_each_pair's_order": {"agree": 7, "disagree": 1, "too_close_to_tell": 2}, "mean_difference": 0.0668, "mean_absolute_difference_as_percent_of_the_mean_size": 5.7, "mean_absolute_difference_in_changes_between_members_as_percent_of_their_mean_size": 64.9}}}]}